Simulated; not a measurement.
{"formula": "NiPt8", "space_group": "I4/mmm", "property": "magnetic moments under pressure", "method": {"name": "r²SCAN, from cells of slightly less and more volume with the shape and atoms relaxed, at 0 K", "program": "dft", "known_error": "In our tests of r²SCAN on three strongly magnetic metals, the net moment's fall with pressure was within 12% of the measured one in two of them, but three times too small in YFe₂, and in 29 crystals whose d ln m/d ln V was 1 or more, another meta-GGA found no magnetic order in half, and typically differed by a factor of two in the rest."}, "notes": ["The values leave out spin–orbit coupling.", "The remaining notes are on the crystal's structure and ground state.", "r²SCAN can give a metal moments that are too large, or that the real one lacks, and can choose the wrong order."], "caution": "Some of these results are doubtful; see the notes after them.", "structure": {"cell": {"a": 8.294, "c": 3.903}, "sites": [["Ni", "2a", 0, 0, 0], ["Pt", "8h", 0.3374, 0.3374, 0], ["Pt", "8i", 0.3289, 0, 0]], "relaxed_in": "r²SCAN", "starting_structure": "a calculated one from the Open Quantum Materials Database"}, "values": {"log_moment_slope_with_log_volume": 1.42, "hydrostatic_bulk_modulus_GPa": 258}, "ground_state": {"method": "r²SCAN", "program": "dft", "energy_above_hull_meV_per_atom": 0, "magnetic_order": "ferromagnetic", "kind_of_order_is_decided_in_this_method": false}, "notes_on_the_results": {"notes": ["With 2% less and more volume (steps of 0.02 in ln V), and the shape and atoms relaxed, in the same magnetic order, the pressure changes by +5.43 and −4.88 GPa, which is a bulk modulus of 258 GPa. Each 1% of volume changes a by 0.33% and c by 0.34%.", "The integral of the spin density's size, which is 0.34 μB per atom, changes by −2.67% when squeezed and by +3.00% when stretched, so d ln m/d ln V is 1.42. The net moment changes by −0.073 and +0.082 μB per formula unit.", "Its elastic constants didn't settle whether the structure is mechanically stable, and these results are for it with its symmetry kept.", "The remaining notes are on the crystal's structure and ground state.", "A distortion to a lower symmetry strains the crystal by up to 0.4%, which is averaged out in the structure that is given.", "Spin–orbit coupling takes the ground state's density of states at the Fermi level from 1.03 to 1.39 per eV per atom. So large a change may come from a sharp peak, and is then unreliable."]}, "run_times": {"this_property": ["r²SCAN relaxation in a fixed cell, 9 runs (18 atoms, 324 k-points, spin-polarised): from 52 s (1 step) to 2.6 min (4 steps) on 16 vCPUs (AMD EPYC), summing to 17 min."]}}